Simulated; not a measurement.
{"formula": "ScPd2InGa2", "space_group": "P-3m1", "property": "electric field gradients and quadrupole couplings", "method": {"name": "r²SCAN", "program": "our DFT code", "known_error": "In our tests on 74 crystals, 83 quadrupole couplings of various elements lay typically 10% from the measured ones, and within 25% four times in five, though small ones can be far off."}, "notes": ["The gradients are for atoms at rest. Vzz is the tensor's principal value of largest size. A coupling is the size of eQVzz/h, for the isotope's tabulated quadrupole moment Q (Stone, IAEA, INDC(NDS)-0833, 2021).", "Spin–orbit coupling is left out, which can move the gradients at and beside In. In our tests it moved some heavy elements' by next to nothing, and Bi's in Bi₂Se₃ by over half.", "The gradient at Pd is what is left of large parts that cancel. In our repeats of gradients over 0.3 × 10²¹ V/m² that passed our other checks, our DFT code's and VASP's sizes differed by over a quarter at 3 of 36 sites of Pd and 12 of 55 of Pt."], "caution": "Some of these results are doubtful; see the notes after them.", "values": {"sites": {"Sc": {"Vzz_1e21_V_per_m2": -0.65, "asymmetry": 0.0, "isotope": "45Sc", "quadrupole_coupling_size_MHz": 3.48, "highest_NQR_line_MHz": 0.746}, "Pd": {"Vzz_1e21_V_per_m2": 6.24, "asymmetry": 0.0, "isotope": "105Pd", "quadrupole_coupling_size_MHz": 99.5, "highest_NQR_line_MHz": 29.9}, "In": {"Vzz_1e21_V_per_m2": -7.82, "asymmetry": 0.0, "isotope": "115In", "quadrupole_coupling_size_MHz": 146, "highest_NQR_line_MHz": 24.3}, "Ga": {"Vzz_1e21_V_per_m2": 11.0, "asymmetry": 0.0, "Vzz_axis": "along c", "isotope": "69Ga", "quadrupole_coupling_size_MHz": 45.5, "highest_NQR_line_MHz": 22.7}}}, "structure": {"cell": {"a": 4.421, "c": 6.115}, "sites": [["Sc", "1a", 0, 0, 0], ["Pd", "2d", "1/3", "2/3", 0.2535], ["In", "1b", 0, 0, 0.5], ["Ga", "2d", "1/3", "2/3", 0.783]], "relaxed_in": "r²SCAN", "starting_structure": "a calculated one from the Alexandria database"}, "ground_state": {"method": "r²SCAN", "program": "our DFT code", "energy_above_hull_meV_per_atom": 92, "magnetic_order": "none"}, "notes_on_the_results": {"notes": ["By Löwdin's projections, Ga's p orbital along the axis of Vzz holds 0.63 electrons, and the two across it 0.83 each on average. These counts move charge from anions to cations, so they compare only between sites with like neighbours, and to about 0.03 electron. In our tests such counts followed large changes of a gradient, but not always those of about 10%.", "At Sc, Pd and In, a coarser mesh of k-points may change the gradient by up to a quarter, or by 0.04 × 10²¹ V/m² where it is small."]}, "run_times": {"this_property": ["Our DFT code, r²SCAN single point with electric field gradients (6 atoms, 4,500 k-points): 12 s on 16 vCPUs (AMD EPYC).", "Our DFT code, r²SCAN single point with electric field gradients (6 atoms, 2,304 k-points): 43 s on 4 vCPUs (Intel Xeon).", "Our DFT code, r²SCAN single point (6 atoms, 972 k-points): 26 s on 4 vCPUs (Intel Xeon).", "Together these used 7.8 vCPU-minutes."]}}